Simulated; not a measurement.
{"formula": "CaPb2Sn3Se6", "space_group": "C2/m", "property": "electric field gradients and quadrupole couplings", "method": {"name": "r²SCAN+rVV10", "program": "dft", "known_error": "In our tests on 74 crystals, 83 quadrupole couplings of various elements lay typically 10% from the measured ones, and within 25% four times in five, though small ones can be far off."}, "notes": ["The gradients are for atoms at rest. Vzz is the tensor's principal value of largest size. A coupling is the size of eQVzz/h, for the isotope's tabulated quadrupole moment Q (Stone, IAEA, INDC(NDS)-0833, 2021). A site's number counts its element's sites in the structure's order.", "Spin–orbit coupling is left out, which can move the gradients at and beside Pb and Sn. In our tests it moved some heavy elements' by next to nothing, and Bi's in Bi₂Se₃ by over half.", "We haven't compared a gradient at Pb with measurement, so the known error doesn't cover it.", "The remaining notes are on the crystal's structure and ground state.", "The ground state's two gaps alone don't show whether spin–orbit coupling has inverted the bands.", "Without spin–orbit coupling, the gap in r²SCAN+rVV10 of a compound of Pb, Bi or Po can be far wider than the real one, as it is in PbTe and Bi₂Te₃.", "With spin–orbit coupling a gap in r²SCAN+rVV10 is usually too narrow, unless the bands are inverted, so it needn't be nearer the real one than the gap without."], "values": {"sites": {"Ca": {"Vzz_1e21_V_per_m2": -0.59, "asymmetry": 0.33, "Vzz_axis": "along a", "isotope": "43Ca", "quadrupole_coupling_size_MHz": 0.587, "highest_NQR_line_MHz": 0.124}, "Pb": {"Vzz_1e21_V_per_m2": 3.58, "asymmetry": 0.29}, "Sn1": {"Vzz_1e21_V_per_m2": -4.84, "asymmetry": 0.08}, "Sn2": {"Vzz_1e21_V_per_m2": 2.25, "asymmetry": 0.09}, "Se1": {"Vzz_1e21_V_per_m2": -9.77, "asymmetry": 0.07}, "Se2": {"Vzz_1e21_V_per_m2": 1.28, "asymmetry": 0.6}, "Se3": {"Vzz_1e21_V_per_m2": 8.06, "asymmetry": 0.23}}}, "structure": {"cell": {"a": 18.645, "b": 4.264, "c": 8.557, "beta": 103.22}, "sites": [["Ca", "2a", 0, 0, 0], ["Pb", "4i", 0.3334, 0, 0.6679], ["Sn", "2c", 0, 0, 0.5], ["Sn", "4i", 0.3358, 0, 0.165], ["Se", "4i", 0.163, 0, 0.074], ["Se", "4i", 0.1646, 0, 0.5856], ["Se", "4i", 0.497, 0, 0.2432]], "relaxed_in": "r²SCAN+rVV10", "starting_structure": "a calculated one from the Alexandria database"}, "ground_state": {"method": "r²SCAN+rVV10", "program": "dft", "energy_above_hull_meV_per_atom": 43, "magnetic_order": "none"}, "run_times": {"this_property": ["r²SCAN+rVV10 single point with electric field gradients (12 atoms, 135 k-points): 19 s on 16 vCPUs (Intel Xeon)."]}}